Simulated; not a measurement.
{"formula": "Hf0.857Pt0.143Se2", "space_group": "P-3m1", "property": "random alloy", "of": {"alloy": "Hf1-xPtxSe2", "x": 0.143}, "method": {"name": "r²SCAN+rVV10 on a special quasirandom cell of 63 atoms, at 0 K and without the entropy of mixing; the gap is HSE06's without spin–orbit coupling, from that cell's highest filled level to its lowest empty one", "program": "The DFT code, and icet 4.0 for the arrangement", "known_error": "In our tests on nine compounds of Pd, Pt or Ir without moments, none an oxide, fluoride or chloride, HSE06 missed the measured gap by 0.3 eV on average, either way."}, "notes": ["The gap is that of one small arrangement, whose outermost levels may lie on a few atoms, so it can differ in a larger cell.", "In our tests two codes' mixing energies differed by up to 1.3 meV per atom, which here would be 0.03 eV in the interaction parameter.", "Spin–orbit coupling is left out, which may narrow the gap.", "The cell holds only 3 Pt atoms, so it is a rough stand-in for a random alloy.", "The distances are means over each shared site's 6 nearest atoms.", "The formation energy is relative to hcp Hf, fcc Pt and trigonal Se.", "Our list of phases has no other structure of this formula, so none was compared."], "caution": "Some of these results are doubtful; see the notes after them.", "structure": {"cell": {"a": 3.721, "c": 6.215}, "sites": [[{"Hf": 0.857, "Pt": 0.143}, "1a", 0, 0, 0], ["Se", "2d", "1/3", "2/3", 0.2497]], "relaxed_in": "r²SCAN+rVV10", "starting_structure": "one between the relaxed HfSe2 and PtSe2, both begun in the structure of HfSe2, which is a calculated one from the Materials Project"}, "values": {"band_gap_eV": 1.18, "mixing_energy_meV_per_atom": 31.5, "interaction_parameter_eV_per_shared_site": 0.772, "formation_energy_eV_per_atom": -1.356, "net_spin_moment_μB_per_atom": 0.0, "density_g_per_cm3": 7.55, "volume_Å3_per_atom": 24.84, "volume_above_vegards_law_percent": 0.8, "mean_nearest_neighbour_distances_Å": {"Hf–Se": 2.67, "Pt–Se": 2.56}}, "ground_state": {"method": "r²SCAN+rVV10", "program": "dft", "energy_above_hull_meV_per_atom": 32}, "notes_on_the_results": {"notes": ["Neither end member was found to have moments, and the cell was started with parallel spins on Pt. Another cell, which was started without spin, gave a mixing energy of 31.5 meV per atom, at x = 0.143. No other start was tried, so a lower state may exist.", "The cell ended with next to no moment.", "The structure is the supercell's average, in HfSe2's symmetry, and the atoms lie up to 0.20 Å from its sites. A learned potential took the relaxation's first steps, and DFT finished it."]}, "run_times": {"this_property": ["r²SCAN+rVV10 single point, 8 runs (3 atoms): from 4 s (196 k-points) to 8 s (700 k-points, spin-polarised, light settings) on 4 vCPUs, summing to 46 s.", "r²SCAN+rVV10 single point, 2 runs (63 atoms, 80 k-points): 4.0 to 5.7 min each on 16 vCPUs (AMD EPYC).", "r²SCAN+rVV10 relaxation, 6 runs (3 atoms): from 5 s (245 k-points, 4 steps) to 17 s (600 k-points, 3 steps) on 4 vCPUs, summing to 61 s.", "r²SCAN+rVV10 relaxation, 4 runs: from 15 s (3 atoms, 3,888 k-points, 6 steps) to 16 min (63 atoms, 36 k-points, spin-polarised, 7 steps) on 16 vCPUs (AMD EPYC), summing to 37 min.", "r²SCAN+rVV10 single point with band energies, 5 runs (3 atoms): from 6 s (320 k-points, bands at 30 k-points) to 12 s (320 k-points, bands at 207 k-points) on 4 vCPUs, summing to 43 s.", "r²SCAN+rVV10 single point with band energies, 5 runs: from 9 s (3 atoms, 864 k-points, bands at 1,251 k-points) to 7.1 min (63 atoms, 18 k-points, bands at 67 k-points) on 16 vCPUs (AMD EPYC), summing to 20 min.", "r²SCAN+rVV10+SOC single point with band energies (3 atoms, 196 k-points, bands at 10 k-points): 5 s on 4 vCPUs (AMD EPYC).", "r²SCAN+rVV10+SOC single point with band energies (3 atoms, 196 k-points, with a search for the band edges over many further k-points): 3 s on 16 vCPUs (AMD EPYC).", "The learned potential PET-MAD, first guess at the structure, which DFT may not use (3 atoms): 11 s on 4 vCPUs (AMD EPYC).", "The learned potential PET-OMat, relaxations of the shaken end members, with the choice of their supercell (63 atoms): 22 s on 4 vCPUs (AMD EPYC).", "icet and the learned potential PET-OMat, search for a special quasirandom structure, and its relaxation to start DFT from (63 atoms): 38 s on 4 vCPUs (AMD EPYC).", "HSE06 single point with band energies (63 atoms, 4 k-points, bands at 3 k-points): 6.4 min on 32 vCPUs (AMD EPYC).", "HSE06 single point (63 atoms, 4 k-points): 29 min on 32 vCPUs (AMD EPYC).", "Together these used 37 vCPU-hours.", "Of these, the runs added for a random alloy's supercell (methods run: r²SCAN+rVV10, a learned potential, HSE06) used 37 vCPU-hours.", "A calculation may also rest on runs that weren't added for it.", "Its runs, timed or not, include those on its pure end members."]}}